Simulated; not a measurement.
{"formula": "Cu2InAlSe4", "space_group": "I-4", "property": "point defect", "of": {"defect": "F on Se's site"}, "method": {"name": "HSE06 supercell at one k-point, with the atoms held where r²SCAN left them after a search in PBEsol, and corrected for its size", "program": "VASP 6.6.1, with our DFT code for the band gap and the permittivities, and pydefect 0.10.1 for the correction"}, "notes": ["Charges from +1 to −1 were calculated, in a supercell of 48 atoms whose images lie 10.7 Å apart. There, at one mean-value k-point, away from Γ, VASP relaxed nine defect structures with PBEsol, and then, with r²SCAN, the best at each charge that the defect held. A relaxation stops, often at its first step in the second functional, once it is predicted to gain under 4 meV more in the first or 8 meV in the second, and that gain is counted. One that runs out of steps may have up to 50 meV left. The size correction (after Kumagai and Oba) uses a static permittivity of 10.8 to 11.3 by axis.", "Only the nearest neighbours are listed, so longer bonds may be left out.", "The remaining notes are on the crystal's structure and ground state.", "r²SCAN puts Cu's and Ag's filled d levels too high, so such a compound's gap is typically 0.6 to 1.1 eV too narrow, and can close."], "structure": {"cell": {"a": 5.697, "c": 11.364}, "sites": [["Cu", "2a", 0, 0, 0], ["Cu", "2c", 0, 0.5, 0.25], ["In", "2b", 0, 0, 0.5], ["Al", "2d", 0, 0.5, 0.75], ["Se", "8g", 0.2337, 0.2368, 0.8681]], "relaxed_in": "r²SCAN", "starting_structure": "a calculated one from the Materials Project"}, "values": {"host_band_gap_eV": 1.47, "stable_charges": [1, -1], "further_charges_may_be_stable": true, "transition_levels": [{"charges": "+1/-1", "above_valence_band_eV": 1.03, "below_conduction_band_eV": 0.44}]}, "ground_state": {"method": "r²SCAN", "program": "our DFT code", "energy_above_hull_meV_per_atom": 4, "magnetic_order": "none"}, "notes_on_the_results": {"notes": ["VASP then ran HSE06 on four of the defect's structures and on the perfect cell, with the atoms held. Those are the states that were stable in r²SCAN or might become so, and the hybrid hasn't tested any other charge. The valence-band top is the perfect cell's highest level, moved by r²SCAN's step from its k-point to the true top, and the gap of 1.5 eV is HSE06's by our DFT code.", "As the Fermi level rises through the gap, the defect's charge goes from +1 to −1. (+1/−1) lies 1.03 eV above the valence-band top and 0.44 eV below the conduction-band bottom. It takes more than one electron at once, but there the charge 0 lies 0.05 eV higher, so near that a negative U isn't shown.", "Counting from the valence-band top, the study from r²SCAN's energies, in the same gap, has (+1/0) at 0.94 eV; (0/−1) at 1.09 eV. That study's energy at a charge of 0 isn't plain r²SCAN's, whose self-interaction tends to spread a carrier. The trapped electron's energy is taken from its orbital, as calculated in the same structure without that carrier. Not all of that study's levels are settled.", "At a charge of +1, it has 1 Al at 1.75 Å and 1 In at 2.38 Å, where Se had 1 Al at 2.41 Å, 2 Cu at 2.43 Å and 1 In at 2.61 Å (of which 2 Cu are now 3.56 to 3.77 Å away), and lies 0.9 Å off the site. At a charge of −1, it has 1 Al at 1.69 Å and 1 In at 2.64 Å, where Se had 1 Al at 2.41 Å, 2 Cu at 2.43 Å and 1 In at 2.61 Å (of which 2 Cu are now 3.01 to 3.37 Å away), and lies 1.1 Å off the site, and one In atom has moved 1.2 Å towards the defect's site.", "With self-interaction taken out, the study in r²SCAN traps an electron 0.52 eV from the conduction-band bottom, at a charge of 0. Methods can differ by half an eV or more on such a carrier, even on one structure."], "on_the_method": {"known_error": "Twenty donors' levels were 0.13 eV from measured ones on average, but the eight deeper than 0.1 eV were 0.3 off and the worst 1.2."}}, "run_times": {"this_property": ["Our DFT code, r²SCAN single point (8 atoms, 4×4×4 k-mesh): 9 s on 4 vCPUs (Intel Xeon Platinum 8488C).", "Our DFT code, HSE06 single point (8 atoms, 75 k-points): 30 s on 16 vCPUs (Intel Xeon).", "Our DFT code, r²SCAN single point with band energies (8 atoms, 5×5×5 k-mesh, bands at 4 k-points): 11 s on 4 vCPUs (Intel Xeon 6975P-C).", "Our DFT code, r²SCAN DFPT Γ-point phonons, permittivity and Born charges with their ground state (8 atoms, 200 k-points, further k-points of its own for the field's response): 2.2 min on 16 vCPUs (AMD EPYC).", "pydefect, finite-size charge corrections, 13 runs: 1 to 2 s each on 4 vCPUs (AMD EPYC), summing to 24 s.", "Its runs, timed or not, include those on the perfect crystal, and the semilocal search for the defect's structures."]}}